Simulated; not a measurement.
{"title": "A matched pair for the selective deposition of Ru: RuO₄, with BuNH₂ as the inhibitor, on Cu(111) and on SiOCH", "precursor": "RuO₄ [ruthenium tetroxide]", "inhibitor": "BuNH₂ [butylamine]", "co-reactant": "H₂ [hydrogen]", "series": ["Selective deposition: RuO₄ [ruthenium tetroxide], after each inhibitor, on two surfaces. The first is bare Cu(111), and the second is methylated amorphous SiO₂ (a model of SiOCH), with 2.8 Si–CH₃ and 1.4 OH per nm²"], "method": "Plane-wave PAW DFT, on periodic slabs. Learned potentials quenched any glass and proposed the poses and paths, and r²SCAN+rVV10 refined the lowest, so it gives the structures, bond lengths and charges. The other functionals' energies are single points on those structures, with hybrids only where the slab has a gap. A lower pose or path may exist, and only a few sorts of first reaction were searched. On a layer those were up to three sorts at what is left of the surface, and one attack on the inhibitor.", "known_errors": "Such calculations failed our test of whether they predict a measured selectivity. A kinetic rule, which we fixed beforehand, turned their energies into a call of growth on one surface, on the other, or with no selectivity. It was right for 22 of 50 published cases (44%), where always saying “no selectivity” is right for 25. Of the 25 selective cases it got 6 and had 3 backwards, and it called 9 of the other 25 selective. Where all the functionals agreed it was right for 19 of 38. On 24 further cases it got 11, as does that same guess. This tests the slabs, the energies and that rule together, and says nothing of any one energy's accuracy. The simpler comparisons of rates that are given here weren't tested themselves, and neither they nor the methods' agreement should be read as a forecast of whether or where a film grows. Each surface is one small, ideal patch, which is taken to stay as it is. A rate is that of the most reactive site that was found, however scarce, so a face with few such sites can seem as reactive as one with many. Steps, grain boundaries, dirt, later reactions, the precursor's decomposition in the gas and the growth of nuclei are left out, so a ratio of first steps' rates isn't a film's selectivity. This method's transition states missed our check against measurements: r²SCAN+rVV10 put 18 of 19, mostly of small molecules on silicon and metals, lower against the gas than experiments do, and was off by 0.38 eV on average (76% of their mean size, or 3.7 decades in a rate at 250 °C), and rev-vdW-DF2 by 0.30 eV (59%). A second check judged r²SCAN+rVV10's mean errors by pass marks that we fixed beforehand. Its measurements are mostly of small molecules, and its desorptions mostly of weakly bound ones, near 200 K. The 55 free-energy barriers to desorption from metals were 22% off, mostly too high, which passes, but is no better than guessing one value for all (rev-vdW-DF2 was 30% off, mostly too low, and misses). Without Au and Ag r²SCAN+rVV10's error is 32%, which would miss. The 31 on bare oxides and graphite were 18% off, which passes (rev-vdW-DF2 was 29% off, and misses). The 20 prefactors of desorption were 1.5 decades off, mostly too high, which only just passes, but is no better than guessing one value for all. The 16 free-energy barriers to a first reaction on metals were 26% off, mostly too low, which misses (rev-vdW-DF2 was 26% off, mostly too low, and misses). The 14 free-energy barriers to a layer's decomposition on metals were 51% off, mostly too high, which misses, and is no better than guessing one value for all (rev-vdW-DF2 was 50% off, and misses). The worst was four times too high, in a perfect layer that left its fragments no free site, and 3 more layers gave no value. The 10 chances that a precursor reacts at a collision were 4.2 decades off, too high in 8, which misses, and is no better than guessing one value for all (rev-vdW-DF2 was 4.0 decades off, too high in 8, and misses). About half of those references are our estimates from the dose that saturates a face, whereas the calculation is for its best site. The 12 chances that H₂ or CH₄ reacts at a collision with a metal were 1.6 decades off, too high in 12, which passes (rev-vdW-DF2 was 1.0 decades off, too high in 10, and passes). The 43 full layers' densities were 27% off, which misses. On metals the outcome was right for 42 of 43 molecules that react on heating, and 18 of 27 that leave whole, which misses. Another 5 of its slowest cases hadn't ended. No rate was checked for a precursor of Mo, Ru or Hf, on a native oxide, or for any precursor on a layer. The SiOCH slab may not be in its lowest form. ", "definitions": "Energies are electronic ones, in eV, with no zero-point term. A binding energy, a top and a reaction energy count from the surface and the molecule apart, and are negative where they lie lower. A reaction's top is its highest saddle, or what stands in for one, and its products may lie higher still. Its barrier is that top above the whole molecule's bound state, as it's given. No barrier was searched between that state and the gas or a path's start, so the desorption barrier is taken as the binding's size. A reaction's values are those of the site where its path was followed, and its product may lie lower at another. A table of the fastest reaction's rates takes each method's own fastest at each temperature. But on a layer each reaction's way in from the gas was followed too, and gives the top where it's the harder step. A layer's loss counts from the intact layer, with any co-reactant apart. It's that of one of the better-held molecules, so a weaker one may go sooner, and the last ones later. A method that has no value for it is given r²SCAN+rVV10's in the fates. Those and the uptakes are a freshly dosed layer's, before any co-reactant. A star marks what is bound to the surface, and ·H a molecule or ligand that has taken up a hydrogen.", "rates": {"about": "Rates are by transition-state theory, from each named method's energies on r²SCAN+rVV10's structures, with a value for each temperature. The spread is the range of the methods' logarithms. rev-vdW-DF2 and optB88-vdW are close kin, so their agreement shows little. Gases are ideal, with their translation, rigid rotation, symmetry number and spin. Calculated vibrations are r²SCAN+rVV10's harmonic ones, of the whole molecule and of the surface's light atoms that it engages. A small imaginary one counts as real, and any under 50 cm⁻¹ is raised to that. Vibrations from the clean face are r²SCAN+rVV10's harmonic ones for the same sort of state without the inhibitor, so they leave out any entropy that crowding takes. Estimated vibrations come from a rule of ours, which turns a gas's rigid motions into soft vibrations and is fitted to calculated ones, so their prefactors are only typical ones. On 919 calculated states, most of them outside that fit, it misses the free energy's thermal part by 12% on average (about 13-fold in a rate at 280 °C), and by far more with bulky ligands, so it's shifted to match a like calculated state where there is one. Every site is taken to cover 0.2 nm², to match the calculated one, to ignore its neighbours and to trap each molecule that strikes it while it's empty. Desorption follows from that by detailed balance. “At once” marks a constant over kT/h, about 10¹³ s⁻¹, where this theory fails and no spread is given. A reaction's rate is how fast an unreacted site is converted for good, if that were its only reaction. A product can fall back until its by-product leaves, or until a further step uses it up, which is assumed to take a second. Only the time that a site spends unreacted is counted, unless a reaction's note says otherwise, so a rate can exceed that step's. A layer's group that leaves as a molecule counts as lost only once it's in the gas. An H atom that splits off an arriving molecule on a metal is assumed not to return. The rate includes the wait for a molecule, so it can't exceed the collisions, and methods that all reach that limit may still differ on the barrier. Tunnelling, other conformers and a weakly bound molecule's free gliding are left out, so the spread isn't the whole error. These are single steps on an ideal face, and not rates of growth.", "celsius": [150, 250, 350], "pressures_Pa": {"precursor": 10, "inhibitor": 100, "co-reactant": 100}}, "surfaces": {"Cu(111)": {"is": "bare Cu(111)", "work_function_eV": {"r²SCAN+rVV10": 4.93}}, "SiOCH": {"is": "methylated amorphous SiO₂ (a model of SiOCH), with 2.8 Si–CH₃ and 1.4 OH per nm²", "note": "This is one patch of 1.5 nm² of one glass, whose sites differ from each other and from other patches'. It has strained small rings, and hollows about 5 Å deep. Its methyls are all on top, where a real low-k film also has them inside, and often pores.", "slab's_band_edges_from_the_vacuum_eV": {"r²SCAN+rVV10": {"highest_filled": -7.73, "lowest_empty": -1.43}, "HSE06-D3(BJ)": {"highest_filled": -8.57, "lowest_empty": -1.24}}}}, "precursor_on_the_clean_surfaces": {"Cu(111)": {"cell": "0.88 nm², 64 atoms before the gas, 4×4 k-points and 540 eV", "whole_molecule": {"held_by": "9 bonds between its O and the face's Cu and 1 bond between its Ru and the face's Cu", "shortest_distances_Å": {"its O to the face's Cu": 1.97, "its Ru to the face's Cu": 2.66}, "its_most_stretched_bond": "Ru–O, by 14%", "bader_charge_of_the_bound_molecule_e": -1.94, "binding_energy_eV": {"r²SCAN+rVV10": -3.62, "rev-vdW-DF2": -2.58, "optB88-vdW": -2.7, "spread": "1.04 eV (29%)"}, "vibrations": "calculated", "desorption": {"log10_prefactor_per_second_at_250_C": 16.9, "log10_rate_constant_per_second": {"r²SCAN+rVV10": [-25.5, -17.4, -11.9], "rev-vdW-DF2": [-13.1, -7.3, -3.5], "optB88-vdW": [-14.5, -8.4, -4.4], "spread": [12.4, 10.1, 8.4]}}}, "fastest_reaction_by_r²SCAN+rVV10_at_250_C": {"equation": "RuO₄ → RuO₃* + O*", "doubts": ["Some of these results are doubtful; see the notes after them."], "sort": "scission of its Ru–O bond", "lengths_at_its_top_Å": {"Ru–O, parting": 2.71}, "bader_charge_of_the_gas's_atoms_at_its_end_e": -2.28, "reaction_energy_eV": {"r²SCAN+rVV10": -3.31, "rev-vdW-DF2": -2.19, "optB88-vdW": -2.28, "spread": "1.12 eV (34%)"}, "vibrations": "calculated", "log10_prefactor_per_second_at_250_C": 13.0, "notes_on_the_results": {"doubts": ["By r²SCAN+rVV10 at 250 °C its product mostly falls back, so its rate rests on the assumed further step, and would be higher if that is quicker, as when its parts move apart on the metal or one of them desorbs.", "One of its bonds parts where no saddle was located, so its saddle is that of another stage.", "Its reaction energy is that of a lower form of the product, to which no way was calculated."]}}}, "SiOCH": {"cell": "1.45 nm², 109 atoms before the gas, 1×1 k-points and 540 eV", "doubts": ["Some of these results are doubtful; see the notes after them."], "whole_molecule": {"held_by": "1 hydrogen bond between its O and the face's H", "shortest_distances_Å": {"its O to the face's H": 2.04}, "bader_charge_of_the_bound_molecule_e": -0.03, "binding_energy_eV": {"r²SCAN+rVV10": -0.6, "rev-vdW-DF2": -0.48, "optB88-vdW": -0.69, "HSE06-D3(BJ)": -0.7, "ωB97M-V": -0.58, "spread": "0.22 eV (37%)"}, "vibrations": "calculated", "desorption": {"log10_prefactor_per_second_at_250_C": 15.4, "log10_rate_constant_per_second": {"r²SCAN+rVV10": [9.5, 10.7, 11.4], "rev-vdW-DF2": [11.0, 11.9, 12.5], "optB88-vdW": [8.5, 9.8, 10.7], "HSE06-D3(BJ)": [8.4, 9.8, 10.6], "ωB97M-V": [9.8, 10.9, 11.6], "spread": [2.6, 2.1, 1.9]}}}, "fastest_reaction_by_r²SCAN+rVV10_at_250_C": {"equation": "C–H* + RuO₄ → C–(RuO₄·H)*", "doubts": ["Some of these results are doubtful; see the notes after them."], "sort": "addition of the face's C–H to two of its oxo ligands", "lengths_at_its_top_Å": {"C–H, parting": 1.49, "H–O, forming": 1.12, "O–C, forming": 2.27}, "bader_charge_of_the_gas's_atoms_at_its_end_e": -1.21, "reaction_energy_eV": {"r²SCAN+rVV10": -1.36, "rev-vdW-DF2": -1.07, "optB88-vdW": -1.23, "HSE06-D3(BJ)": -2.16, "ωB97M-V": -2.54, "spread": "1.47 eV (108%)"}, "vibrations": "calculated", "log10_prefactor_per_second_at_250_C": 11.5, "notes_on_the_results": {"doubts": ["Its reaction energy is that of a lower form of the product, to which no way was calculated."]}}, "other_reactions": [{"equation": "O–H* + RuO₄ → O–RuO₃(OH)*", "r²SCAN+rVV10": {"reaction_energy_eV": 0.54}, "notes_on_the_results": {"doubts": ["At 250 °C its product mostly falls back."]}}], "notes_on_the_results": {"doubts": ["The search for poses also met a reacted state at about -1.7 eV in r²SCAN+rVV10, below the bound molecule and every product on the surface that is given. No path to it is given, so the molecule may be held more firmly than these values and rates suggest."]}}}, "inhibitor_on_the_clean_surfaces": {"Cu(111)": {"cell": "0.88 nm², 64 atoms before the gas, 4×4 k-points and 510 eV", "whole_molecule": {"held_by": "1 bond between its N and the face's Cu", "shortest_distances_Å": {"its N to the face's Cu": 2.1}, "bader_charge_of_the_bound_molecule_e": 0.06, "binding_energy_eV": {"r²SCAN+rVV10": -1.23, "rev-vdW-DF2": -1.0, "optB88-vdW": -1.09, "spread": "0.23 eV (19%)"}, "vibrations": "calculated", "desorption": {"log10_prefactor_per_second_at_250_C": 17.4, "log10_rate_constant_per_second": {"r²SCAN+rVV10": [3.8, 6.5, 8.2], "rev-vdW-DF2": [6.6, 8.7, 10.1], "optB88-vdW": [5.5, 7.8, 9.3], "spread": [2.8, 2.2, 1.9]}}}, "fastest_reaction_by_r²SCAN+rVV10_at_250_C": {"equation": "BuNH₂ → C₄H₁₀N* + H*, by C–H scission", "doubts": ["Some of these results are doubtful; see the notes after them."], "sort": "scission of one of its C–H bonds", "lengths_at_its_top_Å": {"C–H, parting": 2.03}, "bader_charge_of_the_gas's_atoms_at_its_end_e": -0.55, "vibrations": "calculated", "log10_prefactor_per_second_at_250_C": 13.5, "notes_on_the_results": {"doubts": ["By r²SCAN+rVV10 at 250 °C its H could return within a second, so its rate holds only if that H is carried off.", "Its reaction energy is that of a lower form of the product, to which no way was calculated."]}}, "other_reactions": [{"equation": "BuNH₂ → C₄H₁₀N* + H*, by N–H scission", "doubts": ["Some of these results are doubtful; see the notes after them."], "notes_on_the_results": {"doubts": ["Its reaction energy is that of a lower form of the product, to which no way was calculated."]}}]}, "SiOCH": {"cell": "1.45 nm², 109 atoms before the gas, 1×1 k-points and 540 eV", "whole_molecule": {"held_by": "1 hydrogen bond between its N and the face's H and 1 hydrogen bond between its H and the face's O", "shortest_distances_Å": {"its N to the face's H": 1.64, "its H to the face's O": 2.2}, "bader_charge_of_the_bound_molecule_e": 0.09, "binding_energy_eV": {"r²SCAN+rVV10": -1.05, "rev-vdW-DF2": -1.03, "optB88-vdW": -1.24, "HSE06-D3(BJ)": -1.12, "ωB97M-V": -1.04, "spread": "0.21 eV (20%)"}, "vibrations": "calculated", "desorption": {"log10_prefactor_per_second_at_250_C": 17.9, "log10_rate_constant_per_second": {"r²SCAN+rVV10": [6.6, 8.8, 10.3], "rev-vdW-DF2": [6.8, 8.9, 10.4], "optB88-vdW": [4.3, 6.9, 8.7], "HSE06-D3(BJ)": [5.7, 8.1, 9.6], "ωB97M-V": [6.7, 8.9, 10.3], "spread": [2.5, 2.0, 1.7]}}}, "fastest_reaction_by_r²SCAN+rVV10_at_250_C": {"equation": "OH* + BuNH₂ → C₄H₁₀N* + H₂O", "sort": "condensation of its N–H with the face's O–H group", "lengths_at_its_top_Å": {"N–H, parting": 1.32, "Si–O, parting": 1.98, "H–O, forming": 1.19, "Si–N, forming": 1.83}, "desorption_barrier_of_the_by_product_eV": {"rev-vdW-DF2": 0.4, "optB88-vdW": 0.44, "HSE06-D3(BJ)": 0.41, "ωB97M-V": 0.39}, "vibrations": "calculated", "log10_prefactor_per_second_at_250_C": 12.5}, "other_reactions": [{"equation": "BuNH₂ → C₄H₁₀N* + H*, by N–H scission, opening one of the face's Si–O bonds", "notes_on_the_results": {"doubts": ["At 250 °C its product mostly falls back.", "A path with a saddle 0.22 eV lower was passed over, for its poorer product or its other stages."]}}]}}, "inhibitor_layers": {"Cu(111)": {"form": "a layer of C₄H₁₀N from BuNH₂, held by N–Cu bonds (BuNH₂ → C₄H₁₀N* + ½ H₂)", "molecules_in_the_cell": 9, "molecules_per_nm2": 6.1, "height_Å": 7.5, "bonds_to_the_face": {"N–Cu": {"for_each_molecule": 2.0, "mean_Å": 1.99}}, "share_of_the_face_hidden_from_above": 0.98, "widest_opening_from_above_Å": 0.4, "widest_opening_with_one_missing_Å": 3.3, "energy_of_adding_the_first_eV": {"r²SCAN+rVV10": -0.4, "rev-vdW-DF2": -0.15, "optB88-vdW": -0.24, "spread": "0.25 eV (62%)"}, "loss_by_heat": {"equation": "C₄H₁₀N* → C₄H₉N + H*", "reaction_energy_with_the_by_product_in_the_gas_eV": {"r²SCAN+rVV10": 1.55, "rev-vdW-DF2": 1.33, "optB88-vdW": 1.6, "spread": "0.27 eV (17%)"}, "vibrations": "calculated", "log10_rate_per_molecule_per_second": {"r²SCAN+rVV10": [1.4, 3.7, 5.2], "rev-vdW-DF2": [1.8, 4.0, 5.5], "optB88-vdW": [1.1, 3.5, 5.1], "spread": [0.7, 0.5, 0.4]}}, "loss_by_H₂": {"equation": "C₄H₁₀N* + H₂ → BuNH₂ + H*", "doubts": ["An estimate of a top's vibrations is raised by 0.07 eV at 500 K, which is the median excess of the calculated ones in like losses.", "Some of these results are doubtful; see the notes after them."], "reaction_energy_with_the_by_product_in_the_gas_eV": {"r²SCAN+rVV10": 0.27, "rev-vdW-DF2": 0.19, "optB88-vdW": 0.51, "spread": "0.32 eV (119%)"}, "the_same_with_the_product_settled_to_a_lower_form_which_the_rates_do_not_use_eV": {"r²SCAN+rVV10": 0.15, "rev-vdW-DF2": 0.11, "optB88-vdW": 0.43, "spread": "0.32 eV (213%)"}, "vibrations": "calculated and estimated", "log10_rate_per_molecule_per_second": {"r²SCAN+rVV10": [-5.7, -3.8, -2.5], "rev-vdW-DF2": [-6.1, -4.2, -2.8], "optB88-vdW": [-6.0, -4.1, -2.7], "spread": [0.4, 0.4, 0.3]}, "notes_on_the_results": {"doubts": ["A stretch of its way has no located saddle, and a higher one may lie there.", "Its top has no imaginary vibration among the atoms that were moved, so it's very flat, or needs more of the face to move.", "Its saddle is very loose, or another motion's.", "This is of H₂'s binding. No bound state of the whole molecule was found."]}}, "notes_on_the_results": {"doubts": ["At 200 °C, with the inhibitor at 100 Pa and what it gives off at 0.1 Pa, this layer's free energy is about 1.3 eV a cell above that of the clean face, by r²SCAN+rVV10 and a lone molecule's thermal terms. So it would fill only with more of the inhibitor, or less of that gas."]}}, "SiOCH": {"form": "a layer of C₄H₁₀N from BuNH₂, held by N–Si bonds, in place of some of the face's OH (BuNH₂ + OH* → C₄H₁₀N* + H₂O)", "doubts": ["Some of these results are doubtful; see the notes after them."], "molecules_in_the_cell": 1, "molecules_per_nm2": 0.7, "height_Å": 0.9, "bonds_to_the_face": {"N–Si": {"for_each_molecule": 1.0, "mean_Å": 1.68}}, "share_of_the_face_hidden_from_above": 0.22, "widest_opening_from_above_Å": 9.0, "face's_protons_left_in_the_cell": {"O–H": 1}, "energy_of_adding_the_first_eV": {"r²SCAN+rVV10": 0.1, "rev-vdW-DF2": 0.07, "optB88-vdW": -0.1, "HSE06-D3(BJ)": -0.03, "ωB97M-V": -0.01, "spread": "0.20 eV (200%)"}, "notes_on_the_results": {"doubts": ["By r²SCAN+rVV10 this form wouldn't be taken up in 100 s at 100 Pa and then stay for a second, between 100 and 300 °C, so the layer may not form.", "The layer that we call full hides 22% of the face, not counting the face's own groups, and has an opening 9.0 Å wide. Molecules in another form might fill that."]}}}, "precursor_on_a_full_layer": {"Cu(111)": {"note": "These take the layer as given, though r²SCAN+rVV10 doesn't show it to stay at 150 or 250 or 350 °C.", "cell": "1.48 nm², with 243 atoms in the slab and its layer, 2×2 k-points and a cutoff of 540 eV", "doubts": ["Some of these results are doubtful; see the notes after them."], "whole_molecule": {"held_by": "the charge that it has traded with the surface, with no bond or hydrogen bond, going by distances", "shortest_distances_Å": {"its O to an inhibitor's H": 2.43}, "height_of_its_Ru_above_the_undisturbed_layer's_highest_heavy_atom_Å": 3.0, "bader_charge_of_the_bound_molecule_e": -0.44, "binding_energy_eV": {"r²SCAN+rVV10": -0.85, "rev-vdW-DF2": -0.74, "optB88-vdW": -0.85, "spread": "0.11 eV (13%)"}, "vibrations": "estimated", "desorption": {"log10_prefactor_per_second_at_250_C": 15.4, "log10_rate_constant_per_second": {"r²SCAN+rVV10": [6.6, 8.3, 9.4], "rev-vdW-DF2": [8.0, 9.4, 10.4], "optB88-vdW": [6.6, 8.3, 9.4], "spread": [1.4, 1.1, 1.0]}}}, "fastest_reaction_by_r²SCAN+rVV10_at_250_C": {"equation": "[C₄H₉N]H* + RuO₄ → [C₄H₉N]ORuO₂(OH)*, where the inhibitor's group is in square brackets", "doubts": ["Some of these results are doubtful; see the notes after them."], "sort": "an attack at a C–H bond of the inhibitor's, whose carbon is bonded to C", "lengths_at_its_top_Å": {"C–H, parting": 1.49, "H–O, forming": 1.1, "C–O, forming": 2.26}, "vibrations": "estimated", "log10_prefactor_per_second_at_250_C": 11.6, "notes_on_the_results": {"doubts": ["Its saddle wasn't followed down to the reactants and the products."]}}, "notes_on_the_results": {"doubts": ["The whole precursor binds more strongly once it has entered between the inhibitors, which is listed as a reaction.", "The bound precursor is partly or wholly an ion, with no bond to the face or the layer. Such ions repel, so this binding holds only for about one to a cell, and doesn't show that they would fill the sites. No hybrid checked that transfer of charge, which semilocal functionals tend to overstate."]}}, "SiOCH": "It wasn't calculated, since this layer isn't shown to stay at any of these temperatures, by any of the methods."}, "precursor_on_a_layer_with_one_molecule_missing": {"Cu(111)": {"note": "These take the layer as given, though r²SCAN+rVV10 doesn't show it to stay at 150 or 250 or 350 °C.", "cell": "1.48 nm², with 228 atoms in the slab and its layer, 2×2 k-points and a cutoff of 540 eV", "not_searched": ["No further reaction was searched, since in the learned potential the precursor reacts freely with the face itself."], "whole_molecule": {"held_by": "bonding of its O to the face's Cu, bonding of its Ru to the face's Cu and hydrogen bonding of its O to an inhibitor's H", "shortest_distances_Å": {"its O to the face's Cu": 1.93}, "height_of_its_Ru_above_the_undisturbed_layer's_highest_heavy_atom_Å": -4.0, "bader_charge_of_the_bound_molecule_e": -1.86, "binding_energy_eV": {"r²SCAN+rVV10": -3.59, "rev-vdW-DF2": -2.62, "optB88-vdW": -2.87, "spread": "0.97 eV (27%)"}, "vibrations": "estimated", "desorption": {"log10_prefactor_per_second_at_250_C": 17.0, "log10_rate_constant_per_second": {"r²SCAN+rVV10": [-25.6, -17.4, -11.9], "rev-vdW-DF2": [-14.0, -8.1, -4.1], "optB88-vdW": [-17.0, -10.5, -6.1], "spread": [11.6, 9.3, 7.8]}}}}, "SiOCH": "It wasn't calculated, since this layer isn't shown to stay at any of these temperatures, by any of the methods."}, "comparison": {"about": "These are calculated steps on ideal slabs, and no forecast of whether or where a film grows, even where the methods agree. A rule that we built on such steps called 22 of 50 published cases of selective deposition rightly (44%), where always saying “no selectivity” gets 25. What follows comes from the same states as the rates above. The precursor's uptake is how often an empty site gains it for at least a second. Where the bound molecule stays that long, every collision is assumed to count, less any that a calculated saddle before that state turns back. Otherwise it's the collisions times the chance of its likeliest reaction that leaves its central atom there. It has a range where a product can fall back or carry that atom off, or where the whole molecule, if it ignored its neighbours, would fill most sites but leaves within a second, as the further step that uses that state up takes a second or no time. Where r²SCAN+rVV10 has a by-product leave within that second, its calculated exit is the further step, and gives no range. By our own criterion the inhibitor stays where a lone molecule takes the layer's form within 100 s at 100 Pa, and then can't return to the gas within a second. A form that loses an H to a metal, or an acidic one to a bare metallic nitride's N or a metal's adsorbed O (whose hop to the metal is assumed), stays instead unless it's over 0.2 eV uphill in free energy, with that H adsorbed or gone as H₂ at 0.1 Pa, and always where we lack the H's energy. The layer is then taken to be complete, unless heat removes one of its molecules, or takes one over the top of a scission on a metal (other than a β hydrogen's), within a second, which may only thin it, and the precursor then has no rate. Nor has it where a form that wouldn't last crosses such a top, or loses one of two fragments other than H, sooner than it returns to the gas. Otherwise, where no form stays the surface is taken to be clean, though a few molecules may still break there, and where only another form does, whose layer wasn't calculated, the precursor has no rate. A layer is full by our own cut-off on what a further molecule gains, and a missing molecule's site is as it was before the inhibitor came. Further bonds, cross-links and reactions of a molecule's leftover ligands are left out, and only a few sorts of loss were searched. A form that has given off a by-product is assumed not to return, though on a hydroxylated oxide it might, by taking a neighbouring OH's proton.", "the_inhibitor's_fate": {"Cu(111)": {"r²SCAN+rVV10": ["reacts too slowly to stay", "thins or decomposes", "doesn't stay"], "rev-vdW-DF2": ["doesn't stay", "doesn't stay", "doesn't stay"], "optB88-vdW": ["reacts too slowly to stay", "doesn't stay", "doesn't stay"]}, "SiOCH": {"r²SCAN+rVV10": ["reacts too slowly to stay", "reacts too slowly to stay", "reacts too slowly to stay"], "rev-vdW-DF2": ["reacts too slowly to stay", "reacts too slowly to stay", "reacts too slowly to stay"], "optB88-vdW": ["reacts too slowly to stay", "reacts too slowly to stay", "reacts too slowly to stay"], "HSE06-D3(BJ)": ["reacts too slowly to stay", "reacts too slowly to stay", "reacts too slowly to stay"], "ωB97M-V": ["reacts too slowly to stay", "reacts too slowly to stay", "reacts too slowly to stay"]}}, "log10_of_the_precursor's_uptake_on_Cu(111)_over_that_on_SiOCH": {"without the inhibitor": {"r²SCAN+rVV10": [13.2, 11.5, 10.2], "rev-vdW-DF2": [13.8, 11.9, 10.6], "optB88-vdW": [12.0, 10.5, 9.5], "spread": [1.8, 1.4, 1.1]}}, "at_250_C": {"the inhibitor": "By r²SCAN+rVV10, on Cu(111) the inhibitor thins or decomposes, and on SiOCH it reacts too slowly to stay. On Cu(111) the layer's form lasts only if the H that it loses is carried off. On Cu(111) heat removes a better-held molecule of the layer in about 10^-4 s (C₄H₁₀N* → C₄H₉N + H*, +1.6 eV). What that leaves can differ from the calculated gap. On SiOCH the inhibitor would react in about 10^5.0 s, so a longer dose or a slightly lower barrier would leave some of it. By rev-vdW-DF2 and optB88-vdW, on Cu(111) it doesn't stay.", "without the inhibitor": "By r²SCAN+rVV10, on Cu(111) the precursor binds by 3.6 eV and stays, and is assumed to be taken up at every collision, which is an upper limit, as any barrier on its way in is left out. On SiOCH the precursor is taken up by reacting (C–H* + RuO₄ → C–(RuO₄·H)*), at about 10^-7 s⁻¹. On SiOCH a reaction whose path wasn't found could be faster. Its calculated uptake is at least tenfold faster on Cu(111) by all 3 methods."}}, "run_times": {"about": "Measured hours of all the calculations that this pair draws on, most of which other records share. A card is a GPU.", "programs": ["dft", "dft", "PET-MAD-S 1.6.0", "dft-python", "simple-dftd3 1.7"], "r²SCAN+rVV10": {"core_hours": 2056.44}, "rev-vdW-DF2": {"core_hours": 234.33}, "optB88-vdW": {"core_hours": 261.33}, "HSE06-D3(BJ)": {"core_hours": 0.27, "card_hours": 0.11}, "ωB97M-V": {"core_hours": 0.7, "card_hours": 0.21}, "searches, and other runs": {"core_hours": 572.92, "card_hours": 0.26}}}